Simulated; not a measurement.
{"formula": "K3Au3Sb2", "space_group": "R-3m", "property": "point defect", "of": {"defect": "Au on K's site", "site": ["K", "6c", 0, 0, 0.4204]}, "method": {"name": "r²SCAN+rVV10 supercell at one k-point, searched from several starting structures in PBEsol, corrected for its size, and set against HSE06's band edges", "program": "VASP 6.6.1, with our DFT code for the band edges and the permittivity, and pydefect 0.10.1 for the correction"}, "notes": ["Charges from +2 to −2 were calculated, in a supercell of 48 atoms whose images lie 11.8 Å apart. There, at one mean-value k-point, away from Γ, VASP relaxed 18 defect structures with PBEsol, and then, with r²SCAN+rVV10, the best at each charge that the defect held. A relaxation stops, often at its first step in the second functional, once it is predicted to gain under 4 meV more in the first or 8 meV in the second, and that gain is counted. One that runs out of steps may have up to 50 meV left. The size correction (after Kumagai and Oba) uses a static permittivity of 14.5 to 17.2 by axis. Of two sites it is on the one that is lowest at a charge of 0, by 0.38 eV in PBEsol. Its other charges were started only there, and on another site its levels may differ.", "The remaining notes are on the crystal's structure and ground state.", "Without spin–orbit coupling, a narrow gap in r²SCAN+rVV10 of a compound of Sb, Te, Hg or Tl can be too wide as well as too narrow.", "With spin–orbit coupling a gap in r²SCAN+rVV10 is usually too narrow, so it needn't be nearer the real one than the gap without."], "caution": "Some of these results are doubtful; see the notes after them.", "values": {"host_band_gap_eV": 1.39, "stable_charges": [0], "transition_levels": [], "formation_energy_with_fermi_level_at_valence_band_top_eV": {"+2": 0.9, "0": 0.84, "-1": 2.42, "-2": 3.76}, "formation_energy_with_fermi_level_in_mid_gap_eV": 0.84, "growth_for_these_energies": {"favours_the_defect": "most", "chemical_potentials_from_elements_at_0_K_eV": {"Au": -0.01, "K": -1.17}, "in_equilibrium_with": ["solid KAu₅ from the Materials Project", "solid K₂Au₃Sb₂ (structure by analogy)"]}, "opposite_growth": {"chemical_potentials_from_elements_at_0_K_eV": {"Au": -0.1, "K": -0.71}, "in_equilibrium_with": ["solid K₂AuSb from the Materials Project"], "adds_to_formation_energy_eV": 0.55}}, "structure": {"cell": {"a": 6.154, "c": 21.542}, "sites": [["K", "3a", 0, 0, 0], ["K", "6c", 0, 0, 0.4204], ["Au", "9d", 0.5, 0, 0.5], ["Sb", "6c", 0, 0, 0.2599]], "relaxed_in": "r²SCAN+rVV10", "starting_structure": "a measured one from the Crystallography Open Database"}, "ground_state": {"method": "r²SCAN+rVV10", "program": "our DFT code", "energy_above_hull_meV_per_atom": 0, "magnetic_order": "none"}, "notes_on_the_results": {"notes": ["From another starting structure this defect rearranged the whole cell, so a lower form exists, its energies are upper limits, and its levels may be wrong.", "Aligned by the mean electrostatic potential, HSE06's valence-band top lies 0.21 eV below r²SCAN+rVV10's, and its conduction-band bottom 0.06 eV above r²SCAN+rVV10's, whose gap is 1.12 eV with the supercell's settings. These values leave out spin–orbit coupling, which narrows the ground state's gap by 0.31 eV. Unless it is said below, a deep level stays put while those edges move, so its depth changes by that edge's shift.", "The defect is neutral at every Fermi level, with no level in the gap. No positive state was found to be stable in the gap (though the crossing (+2/0) lies only 0.03 eV inside the valence band). No negative state was found to be stable in the gap (though the crossing (0/−2) lies only 0.07 eV inside the conduction band).", "At a charge of 0, it has 3 Sb at 2.76 to 3.10 Å, 2 Au at 3.10 to 3.20 Å and 2 K at 3.17 to 4.15 Å, where K had 4 K at 3.43 to 4.02 Å, 4 Sb at 3.46 to 3.57 Å and 6 Au at 3.52 Å (of which 2 K are now 3.65 to 4.26 Å away, 4 Au are now 3.96 to 4.74 Å away and 1 Sb is now 4.69 Å away), and lies 1.2 Å off the site.", "At a charge of +2 it or the atoms near it can rearrange, but the best such structure that was found misses being stable by 0.06 eV where it comes nearest: it has 3 Sb at 2.76 to 2.82 Å, 2 Au at 2.94 to 3.29 Å and 2 K at 3.16 to 3.97 Å, where K had 4 K at 3.43 to 4.02 Å, 4 Sb at 3.46 to 3.57 Å and 6 Au at 3.52 Å (of which 2 K are now 3.89 to 4.60 Å away, 4 Au are now 3.89 to 4.90 Å away and 1 Sb is now 4.64 Å away), and lies 1.3 Å off the site, and one Au atom has moved 0.9 Å towards the defect's site.", "At a charge of +2 at least one starting structure didn't settle, or rearranged the whole cell, and is left out. Where Au has a partly filled d or f shell, its levels are less sure, since r²SCAN misplaces such a shell.", "At a charge of −1, where it isn't stable, the last carriers may be the band's own, which only so small a cell holds near the defect. An electron that might trap itself beside it wasn't sought. Only the nearest neighbours are listed, so longer bonds may be left out."], "on_the_method": {"known_error": "This sort of defect wasn't checked systematically, but donors' levels deeper than 0.1 eV were 0.4 eV from measured ones on average, and anion vacancies' 0.6 eV; formation energies were 0.5 eV off for Schottky and Frenkel pairs, nearly all in halides, and a like calculation of neutral oxygen vacancies was 0.8 eV off."}}, "run_times": {"this_property": ["Our DFT code, r²SCAN single point, 2 runs (8 atoms): 7 s (50 k-points) and 10 s (196 k-points) on 4 vCPUs (AMD EPYC).", "Our DFT code, r²SCAN single point with band energies, 2 runs (8 atoms, 50 k-points): 9 s (bands at 26 k-points) and 13 s (bands at 48 k-points) on 4 vCPUs (AMD EPYC).", "Our DFT code, HSE06 single point with band energies (8 atoms, 108 k-points, bands at 2 k-points): 86 s on 16 vCPUs (Intel Xeon).", "Our DFT code, r²SCAN single point with band energies (8 atoms, 108 k-points, bands at 4 k-points): 8 s on 4 vCPUs (Intel Xeon).", "Our DFT code, r²SCAN DFPT Γ-point phonons, permittivity and Born charges with their ground state (8 atoms, 108 k-points, 7×7×7 k-mesh for the density and further k-points of its own for the field's response): 2.6 min on 16 vCPUs (Intel Xeon).", "pydefect, finite-size charge corrections, 17 runs: 1 to 3 s each on 4 vCPUs, summing to 34 s.", "Its runs, timed or not, include those on the perfect crystal, and any on an element, but not those behind its hull of competing phases."]}}